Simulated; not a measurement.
{"formula": "Ca6AlSb2", "space_group": "P-62m", "property": "relaxed structure and formation energy", "method": {"name": "r²SCAN+rVV10", "program": "dft", "known_error": "On compounds with a large volume per atom in our tests, it missed measured formation enthalpies by 0.06 eV per atom and volumes by 1.7% on average. Its competing phases and elements may have used any of our builds. Put on one zero, their energies agreed within 0.13 meV per atom in nine of ten, but about one magnetic run in fifty ended in another state."}, "notes": ["A learned potential took the relaxation's first steps, and DFT finished it. No distortion of lower symmetry was looked for, except any that an order of spins or orbitals brings, so the crystal may be unstable against one.", "The values with spin–orbit coupling rest on a further run, with no atom moved and the spins started along c. All the others leave it out.", "The hull is built from a list of measured and predicted phases of these elements, in the same method. Most of those were relaxed by a learned potential and then loosely by DFT, which in a few left the potential's cell as it was.", "The states at the Fermi level are averaged over about 0.1 eV.", "A label such as Ca1 counts that element's sites, in the structure's order.", "The formation energy is relative to fcc Ca, fcc Al and rhombohedral Sb.", "Our list of phases has no other structure of this formula, so none was compared."], "caution": "Some of these results are doubtful; see the notes after them.", "structure": {"cell": {"a": 8.218, "c": 4.81}, "sites": [["Ca", "3f", 0.4116, 0, 0], ["Ca", "3g", 0.7497, 0, 0.5], ["Al", "1a", 0, 0, 0], ["Sb", "2d", "1/3", "2/3", 0.5]], "relaxed_in": "r²SCAN+rVV10", "before_relaxation": {"source": "a calculated one from the Alexandria database", "space_group": "P-62m", "cell": {"a": 8.256, "c": 4.853}, "sites": [["Ca", "3f", 0.4122, 0, 0], ["Ca", "3g", 0.7511, 0, 0.5], ["Al", "1a", 0, 0, 0], ["Sb", "2d", "1/3", "2/3", 0.5]]}}, "values": {"formation_energy_eV_per_atom": -0.754, "energy_above_hull_meV_per_atom": 30, "cohesive_energy_eV_per_atom": 3.27, "band_gap_eV": 0.0, "states_at_fermi_level_per_eV_per_atom": 0.34, "unenhanced_sommerfeld_coefficient_mJ_per_K2_per_mol_of_atoms": 0.79, "density_g_per_cm3": 3.02, "volume_Å3_per_atom": 31.26, "magnetic_order": "ferromagnetic", "kind_of_order_is_decided_in_this_method": false, "net_moment_μB_per_formula_unit": 0.98, "formation_energy_with_spin_orbit_eV_per_atom": -0.754, "band_gap_with_spin_orbit_eV": 0.0, "states_at_fermi_level_with_spin_orbit_per_eV_per_atom": 0.34, "dimensions_of_bonding": 3, "is_polar": false, "nearest_neighbours_Å": {"Ca–Sb": 3.14, "Ca–Al": 3.16}, "neighbours": {"Ca1": "1 Al at 3.38 Å, 4 Sb at 3.46 Å and 6 Ca (2 at 3.68 and 4 at 3.81 Å)", "Ca2": "2 Sb at 3.14 Å, 2 Al at 3.16 Å and 8 Ca (2 at 3.56, 2 at 3.68 and 4 at 3.81 Å)", "Al": "9 Ca (6 at 3.16 and 3 at 3.38 Å) [tricapped trigonal prism]", "Sb": "9 Ca (3 at 3.14 and 6 at 3.46 Å) [tricapped trigonal prism]"}, "lowest_mixture_of_other_formulas": [{"formula": "Ca5Sb3", "space_group": "Pnma", "share_of_atoms": 0.593, "formation_energy_eV_per_atom": -1.196, "structure_is_from": "the Materials Project"}, {"formula": "Ca8Al3", "space_group": "P-1", "share_of_atoms": 0.407, "formation_energy_eV_per_atom": -0.186, "structure_is_from": "the Materials Project"}], "energy_above_that_mixture_meV_per_atom": 30}, "notes_on_the_results": {"notes": ["The relaxed crystal is itself among the listed phases, one from Alexandria.", "The magnetic order is undecided, since a rougher run with opposed spins, which are slight within the atomic spheres, ended near or below parallel spins and wasn't followed up. DFT often gives a metal weak moments that the real one lacks, so this one's may not be real."]}, "run_times": {"relaxation_and_ground_state": ["The learned potential PET-MAD, first guess at the structure, which DFT may not use (9 atoms): 14 s on 4 vCPUs (AMD EPYC).", "r²SCAN+rVV10 single point, 7 runs (9 atoms): from 13 s (200 k-points, light settings) to 43 s (200 k-points, spin-polarised, light settings) on 4 vCPUs (AMD EPYC), summing to 2.8 min.", "r²SCAN+rVV10 single point, 6 runs (spin-polarised): from 12 s (9 atoms, 288 k-points, light settings) to 34 s (18 atoms, 144 k-points, light settings) on 16 vCPUs (AMD EPYC), summing to 1.9 min.", "r²SCAN+rVV10 relaxation, 3 runs (9 atoms): from 11 s (200 k-points, 4 steps) to 18 s (200 k-points, spin-polarised, 4 steps) on 16 vCPUs (AMD EPYC), summing to 41 s.", "r²SCAN+rVV10 single point with band energies, 2 runs (9 atoms, 360 k-points, spin-polarised): 23 s (bands at 12 k-points) and 39 s (bands at 88 k-points) on 16 vCPUs (AMD EPYC).", "r²SCAN+rVV10 single point with density of states (9 atoms, 96 k-points, 768-point k-mesh for the density of states, spin-polarised): 28 s on 16 vCPUs (AMD EPYC).", "r²SCAN+rVV10+SOC single point with density of states (9 atoms, 96 k-points, 768-point k-mesh for the density of states): 44 s on 16 vCPUs (AMD EPYC).", "Together these used 90 vCPU-minutes."]}}